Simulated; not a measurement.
{"material": "amorphous Zn₅₅Sn₄₅ oxide", "family": "amorphous oxide semiconductors", "design": {"base": "Zn", "second": "Sn", "second_percent": 45, "third": null, "third_percent": 0, "fourth": null, "fourth_percent": 0}, "nominal_atomic_percent": {"O": 59.18, "Sn": 18.37, "Zn": 22.45}, "method": "One cell of this glass, which learned potentials quenched from the melt and DFT then relaxed. One cell's values scatter about the glass's. Springs kept the hot anions from pairing. So fast a quench leaves more disorder than a real glass has, and the composition may really crystallise or unmix. VASP then calculated the cells in r²SCAN+rVV10 at one k-point, without spin. A cell counts as relaxed if no force is over 0.15 eV/Å. A learned potential proposes how the ions follow a strain or a field, and directions in which it slides are pinned. That can leave one cell's modulus a fifth too high. The moduli are Voigt's averages, an upper bound. Neighbours are counted within 1.32 times the cation's usual distance to its three nearest anions, and their means are over the cations. The mean bond length averages each kind of bond's median. The formation energy is from the elements' crystals and molecules, whose runs had their own cutoff and k-meshes, with no correction. The electrons' responses are plain r²SCAN's. ε∞ is from our DFT code, by perturbation theory on a 3×3×3 mesh, with the cells as VASP had relaxed them. The ions' part of κ is VASP's, with Born charges from a finite field at one k-point. The spectrum is VASP's, of independent electrons on a 3×3×3 mesh, with the empty bands raised by HSE06's shift. Tauc's line is fitted where α is 30,000 to 200,000 per cm, and no gap is given where it ends well below the cells' lowest transitions. The index is at 633 nm, from our DFT code's ε∞, with that spectrum's dispersion.", "check_against_measurements": {"summary": "Against measurements on dense films and bulk glasses of oxides and oxynitrides, this method's mean error, and its root-mean-square error in a change, were: density 1% low and 5% (45 cases); Young's modulus 18% low and 21% (29 cases); index 1% high and 3% (34 cases); dielectric constant κ 3% low and 37% (76 cases); Tauc gap 13% low and 23% (31 cases, and 1 with no value). Over amorphous materials of all sorts, they were 1% high and 2% for 50 bond lengths, and 1% high and 13% for 53 coordination numbers. No formation energy or thermal conductivity was compared. Those cases had ε∞ from VASP's finite field at one k-point, so the index and κ with our DFT code's ε∞ haven't been compared with measurements.", "properties": {"density": {"bar": "met", "least_change_taken_as_resolved": "12%"}, "Young's modulus": {"bar": "missed, with an error in a change of 21% (23% among films), against a bar of 11% and 64% for predicting no change", "least_change_taken_as_resolved": "26%"}, "refractive index": {"bar": "missed, with an error in a change of 4.1% among films, against a bar of 3.5% and 19% for predicting no change", "least_change_taken_as_resolved": "7%"}, "dielectric constant κ": {"bar": "missed, with an error in a change of 37% (45% among films), against a bar of 15% and 90% for predicting no change", "least_change_taken_as_resolved": "57%"}, "mean bond length": {"bar": "missed, with an error in a change of 2.7% among films, against a bar of 2% and 22% for predicting no change", "least_change_taken_as_resolved": "4%"}, "mean coordination number": {"bar": "missed, with an error in a change of 13% (15% among films), against a bar of 10% and 69% for predicting no change", "least_change_taken_as_resolved": "17%"}}}, "atoms_in_the_cell": {"O": 58, "Sn": 18, "Zn": 22}, "density_g_per_cm3": 6.128, "youngs_modulus_gpa": 107.309, "mean_coordination": 5.025, "mean_bond_length_angstrom": 2.042, "formation_energy_ev_per_atom": -1.667, "static_dielectric_constant": 13.811, "refractive_index": 2.113, "bulk_modulus_gpa": 89.715, "shear_modulus_gpa": 41.252, "electronic_dielectric_constant": 4.234, "hse06_gap_between_levels_at_gamma_ev": 2.326, "failures": [], "structure_from_the_learned_potential": {"cubic_cell_side_angstrom": 10.701, "positions_angstrom": {"O": [[8.711, 7.363, 8.041], [2.855, 5.817, 8.576], [9.112, 1.722, 0.87], [3.462, 1.067, 3.768], [5.044, 3.691, 8.01], [10.032, 7.371, 0.198], [2.131, 3.707, 3.623], [1.365, 7.164, 5.698], [8.214, 2.137, 5.975], [8.98, 6.913, 5.389], [1.294, 6.751, 2.876], [4.526, 7.47, 1.286], [0.052, 2.402, 6.408], [7.229, 7.747, 10.559], [0.754, 8.058, 8.133], [0.801, 10.478, 6.141], [4.375, 8.424, 9.498], [6.351, 10.219, 9.733], [8.381, 9.957, 5.267], [10.121, 4.899, 1.953], [6.983, 9.418, 1.879], [0.168, 5.062, 10.083], [3.701, 0.589, 9.327], [8.117, 4.774, 10.565], [0.027, 4.878, 4.7], [2.926, 1.651, 6.328], [4.6, 10.528, 1.381], [5.257, 5.454, 10.093], [6.913, 1.487, 3.101], [8.815, 0.057, 7.678], [6.425, 8.9, 7.299], [5.821, 4.99, 2.045], [2.915, 4.495, 5.949], [10.314, 1.395, 3.878], [6.245, 7.462, 4.226], [3.587, 9.59, 6.562], [2.079, 2.672, 8.763], [10.572, 5.082, 7.462], [5.917, 5.546, 6.006], [8.359, 7.235, 2.649], [1.403, 0.11, 1.214], [4.07, 7.223, 6.694], [3.182, 9.081, 3.817], [7.85, 4.718, 7.815], [3.539, 2.422, 0.763], [2.654, 5.28, 0.863], [1.939, 7.741, 0.164], [3.838, 6.356, 4.016], [7.721, 4.644, 4.095], [5.873, 9.937, 4.587], [0.823, 2.728, 0.773], [6.227, 2.662, 10.674], [5.259, 3.455, 4.393], [0.835, 0.236, 9.225], [9.557, 2.708, 9.082], [9.453, 9.634, 2.605], [9.208, 9.712, 10.118], [5.541, 0.888, 7.32]], "Sn": [[9.745, 3.566, 0.282], [7.636, 8.955, 3.747], [5.57, 8.966, 0.48], [8.745, 8.599, 1.062], [4.84, 9.933, 8.182], [3.606, 6.646, 10.285], [3.492, 2.785, 4.845], [9.278, 5.763, 3.637], [7.904, 9.189, 8.63], [9.761, 0.63, 5.704], [2.005, 1.422, 10.406], [1.946, 5.67, 4.517], [10.416, 6.99, 6.816], [4.303, 5.307, 7.202], [9.266, 3.473, 7.252], [5.762, 5.426, 3.969], [4.627, 8.364, 5.112], [0.798, 6.212, 0.973]], "Zn": [[2.396, 8.083, 7.202], [6.601, 3.992, 9.197], [7.188, 2.776, 4.457], [5.308, 0.507, 3.181], [9.145, 6.081, 9.498], [6.877, 0.17, 6.222], [0.304, 3.028, 4.368], [1.404, 4.47, 8.656], [7.308, 1.963, 1.373], [2.273, 3.563, 1.711], [2.841, 10.468, 2.352], [5.012, 1.193, 10.673], [10.335, 0.634, 2.091], [7.504, 6.319, 6.668], [3.075, 7.582, 2.533], [0.707, 8.99, 9.846], [9.61, 0.815, 9.387], [4.82, 3.96, 0.717], [6.744, 5.98, 0.679], [4.039, 2.099, 7.934], [1.321, 1.245, 7.499], [2.497, 10.614, 5.22]]}}, "structure_relaxed_by_dft": {"cubic_cell_side_angstrom": 10.686, "positions_angstrom": {"O": [[8.702, 7.378, 8.018], [2.847, 5.814, 8.566], [9.099, 1.699, 0.842], [3.456, 1.069, 3.751], [5.042, 3.68, 8.012], [10.009, 7.354, 0.199], [2.124, 3.703, 3.623], [1.376, 7.16, 5.694], [8.188, 2.123, 5.979], [8.968, 6.926, 5.354], [1.284, 6.744, 2.869], [4.527, 7.462, 1.283], [0.047, 2.399, 6.401], [7.216, 7.752, 10.525], [0.751, 8.048, 8.134], [0.798, 10.443, 6.131], [4.369, 8.422, 9.49], [6.346, 10.219, 9.722], [8.395, 9.909, 5.282], [10.113, 4.876, 1.954], [6.972, 9.401, 1.885], [0.169, 5.052, 10.064], [3.682, 0.572, 9.318], [8.107, 4.774, 10.564], [0.02, 4.878, 4.703], [2.917, 1.642, 6.323], [4.59, 10.511, 1.378], [5.255, 5.468, 10.062], [6.935, 1.441, 3.1], [8.793, 0.058, 7.679], [6.41, 8.865, 7.301], [5.798, 4.981, 2.036], [2.927, 4.492, 5.948], [10.292, 1.387, 3.868], [6.245, 7.447, 4.216], [3.582, 9.578, 6.558], [2.077, 2.676, 8.756], [10.554, 5.094, 7.44], [5.917, 5.535, 6.001], [8.331, 7.202, 2.621], [1.388, 0.082, 1.2], [4.087, 7.22, 6.707], [3.189, 9.07, 3.816], [7.851, 4.752, 7.81], [3.534, 2.414, 0.757], [2.652, 5.276, 0.863], [1.933, 7.735, 0.16], [3.837, 6.347, 4.014], [7.715, 4.622, 4.07], [5.876, 9.921, 4.598], [0.819, 2.717, 0.77], [6.227, 2.654, 10.642], [5.258, 3.437, 4.386], [0.81, 0.249, 9.209], [9.517, 2.724, 9.062], [9.444, 9.597, 2.622], [9.195, 9.702, 10.122], [5.541, 0.89, 7.319]], "Sn": [[9.727, 3.561, 0.283], [7.637, 8.934, 3.752], [5.565, 8.962, 0.483], [8.73, 8.581, 1.066], [4.829, 9.917, 8.168], [3.601, 6.647, 10.267], [3.486, 2.776, 4.841], [9.265, 5.75, 3.619], [7.891, 9.179, 8.628], [9.751, 0.624, 5.698], [1.999, 1.412, 10.389], [1.946, 5.664, 4.511], [10.4, 7.003, 6.798], [4.309, 5.302, 7.208], [9.245, 3.485, 7.232], [5.758, 5.412, 3.963], [4.63, 8.348, 5.115], [0.792, 6.206, 0.964]], "Zn": [[2.397, 8.073, 7.203], [6.619, 3.988, 9.179], [7.187, 2.753, 4.44], [5.3, 0.494, 3.181], [9.131, 6.064, 9.455], [6.892, 0.188, 6.221], [0.295, 3.025, 4.362], [1.399, 4.468, 8.626], [7.292, 1.937, 1.362], [2.269, 3.553, 1.714], [2.829, 10.455, 2.346], [5.014, 1.187, 10.644], [10.317, 0.619, 2.078], [7.476, 6.372, 6.656], [3.069, 7.573, 2.525], [0.69, 8.997, 9.838], [9.564, 0.832, 9.406], [4.812, 3.952, 0.689], [6.739, 5.981, 0.686], [4.024, 2.098, 7.929], [1.315, 1.242, 7.492], [2.491, 10.589, 5.207]]}}, "run_times": ["r²SCAN response to a field in our DFT code, 4 runs (98 atoms): 26 to 29 s each on one H100."]}